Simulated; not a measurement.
{"formula": "Cd2SnSiP4", "space_group": "I-4", "property": "self-trapping of a carrier as a small polaron", "of": {"carrier": "hole"}, "method": {"name": "r²SCAN supercell at one k-point, searched from several distortions in PBEsol, with the carrier's self-interaction avoided by taking its energy from an orbital of the distorted, neutral cell and its forces from a run with a twentieth of it", "program": "VASP 6.6.1, with our DFT code for the permittivities", "known_error": "In 34 cases in oxides and halides, of which only three were free holes, it agreed with measurement on whether a carrier traps itself."}, "notes": ["Only a few of the crystal's bonds and sites were distorted, so a trap elsewhere isn't ruled out.", "The values leave out spin–orbit coupling.", "The remaining notes are on the crystal's structure and ground state.", "The gap in r²SCAN is typically 20 to 30% too narrow, by our tests."], "caution": "Some of these results are doubtful; see the notes after them.", "structure": {"cell": {"a": 5.81, "c": 11.054}, "sites": [["Cd", "2a", 0, 0, 0], ["Cd", "2c", 0, 0.5, 0.25], ["Sn", "2b", 0, 0, 0.5], ["Si", "2d", 0, 0.5, 0.75], ["P", "8g", 0.2231, 0.2709, 0.6338]], "relaxed_in": "r²SCAN", "starting_structure": "a calculated one, made by putting other elements into a structure from the Materials Project or the Crystallography Open Database and relaxing it with the learned potential PET-OMat"}, "values": {"trapping_energy_eV": 0.0}, "ground_state": {"method": "r²SCAN", "program": "our DFT code", "energy_above_hull_meV_per_atom": 4, "magnetic_order": "none"}, "notes_on_the_results": {"notes": ["The supercell has 48 atoms, and its images lie 10.7 Å apart. In that cell, at one mean-value k-point, away from Γ, VASP relaxed one starting distortion with PBEsol, in which it never bound the hole, and then that one with r²SCAN. In r²SCAN, at that k-point, the undistorted cell's highest filled orbital is 72% on P, 21% on Cd and 7% on Sn, counting only what lies within spheres about the atoms.", "No self-trapped hole was found. From the likeliest starting structure it spread too far to count as localised in both functionals, even when the forces that it exerts on the atoms were artificially increased. So the trapping energy is given as 0. A large polaron, wider than the cell, isn't ruled out.", "A starting distortion around a single atom was calculated for P, and for no other element. The valence-band top is mixed with Cd's 4d levels, which r²SCAN puts too high. That favours a free hole, so a hole that would trap itself may have been missed."]}, "run_times": {"this_property": ["Our DFT code, r²SCAN single point (8 atoms, 4×4×4 k-mesh): 9 s on 4 vCPUs (AMD EPYC).", "Our DFT code, r²SCAN DFPT Γ-point phonons, permittivity and Born charges with their ground state (8 atoms, 75 k-points, 7×7×7 k-mesh for the density and further k-points of its own for the field's response): 45 s on 16 vCPUs (AMD EPYC).", "pydefect, finite-size charge corrections: 3 s on 4 vCPUs (AMD EPYC)."]}}